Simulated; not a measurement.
{"formula": "Li2In5", "space_group": "P4/mbm", "property": "plasma frequency and Fermi velocity", "method": {"name": "r²SCAN", "program": "The DFT code and BoltzTraP2 26.3.1", "known_error": "In our tests on 28 metals, its plasma frequencies missed the measured ones by 13% in the median and were mostly too high, most of all in the magnets Fe and FeSn, at 1.7 and 2.6 times the measured."}, "notes": ["BoltzTraP2 interpolated the bands from 2955 irreducible k-points. The sums over the Fermi surface are at 300 K, without spin–orbit coupling. The plasma frequency is Drude's, unscreened. All electrons are taken to have one mean free path λ, which isn't calculated. Correlations that make electrons heavier are left out."], "values": {"plasma_frequency_eV": 6.72, "rms_fermi_velocity_1e5_m_per_s": 10.2, "resistivity_times_mean_free_path_1e-16_ohm_m2": 11.9, "lowest_plasma_frequency_eV": 6.49, "highest_plasma_frequency_eV": 7.17, "resistivity_times_mean_free_path_along_best_axis_1e-16_ohm_m2": 10.4, "resistivity_times_mean_free_path_along_worst_axis_1e-16_ohm_m2": 12.9}, "structure": {"cell": {"a": 10.101, "c": 3.134}, "sites": [["Li", "4g", 0.1808, 0.6808, 0], ["In", "2c", 0, 0.5, 0.5], ["In", "8j", 0.0601, 0.2037, 0.5]], "relaxed_in": "r²SCAN", "starting_structure": "a calculated one from the Alexandria database"}, "ground_state": {"method": "r²SCAN", "program": "dft", "energy_above_hull_meV_per_atom": 24, "magnetic_order": "none"}, "notes_on_the_results": {"notes": ["The plasma frequency is 6.49 eV in the ab plane and 7.17 along c, with a root mean square of 6.72. On their own k-mesh, these sums have 0.38 states per eV and atom at the Fermi level.", "The resistivity times λ is 12.9 × 10⁻¹⁶ Ω m² in the ab plane and 10.4 along c, with a harmonic mean of 11.9."]}, "run_times": {"this_property": ["r²SCAN single point with band energies, 12 runs (14 atoms, 144 k-points): from 9 s (bands at 42 k-points) to 64 s (bands at 1,478 k-points) on 16 vCPUs, summing to 5.0 min.", "BoltzTraP2, band interpolation and Boltzmann transport, 6 runs (14 atoms, 11 bands): from 16 s (42 irreducible k-points) to 1.7 min (2,955 irreducible k-points) on 4 vCPUs (AMD EPYC), summing to 4.0 min.", "Together these used 96 vCPU-minutes."]}}